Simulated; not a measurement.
{"formula": "AgCrGeSe3", "space_group": "Cmcm", "property": "refractive index and optical absorption", "method": {"name": "r²SCAN by independent particles, moved to HSE06's gap, without excitons, local fields, phonons or spin–orbit coupling", "program": "dft", "known_error": "We have no test on magnets, and in our tests on 54 other crystals with direct gaps over 1.2 eV, it missed the refractive index measured below the gap by 3% on average."}, "notes": ["In a magnet one shift for all transitions is crude, and those within an ion's own shell, which colour many such crystals, are missing.", "HSE06 can open a false gap in a magnetic chalcogenide, pnictide or intermetallic compound of V, Cr, Fe, Co or Ni that is really a metal, or make a real gap far too wide: in one of our tests three times the measured one.", "The onsets share the error of HSE06's gap. In our tests on 44 magnetic insulators of 3d metals, HSE06 missed the measured gap, mostly an edge of absorption, by 0.7 eV on average, and was usually too wide.", "Coordinates of k are in the reciprocal axes of the conventional cell.", "The remaining notes are on the crystal's structure and ground state.", "r²SCAN can choose the wrong magnetic order, or give one to a crystal that really has none."], "caution": "The crystal's structure or ground state is in some doubt; see the notes after the results.", "values": {"refractive_index_at_long_wavelengths": 3.49, "electronic_permittivity": 12.1, "refractive_index_at_589_nm": 4.58, "refractive_index_at_589_nm_by_polarisation": {"along a": 4.11, "along b": 4.52, "along c": 5.06}, "birefringence_at_long_wavelengths": 0.308, "birefringence_at_589_nm": 0.95, "abbe_number": null, "onset_of_direct_absorption_at_1_per_μm_eV": 1.63, "onset_above_band_gap_eV": 0.31, "onset_of_direct_absorption_at_10_per_μm_eV": 1.87, "direct_absorption_at_589_nm_per_μm": 21, "efficiency_of_an_ideal_solar_cell_0.5_μm_thick_by_direct_absorption_percent": 23.1}, "structure": {"cell": {"a": 3.688, "b": 14.066, "c": 10.163}, "sites": [["Ag", "4c", 0, 0.3165, 0.25], ["Cr", "4a", 0, 0, 0], ["Ge", "4c", 0, 0.666, 0.25], ["Se", "4c", 0, 0.0408, 0.25], ["Se", "8f", 0, 0.3772, 0.0157]], "relaxed_in": "r²SCAN", "starting_structure": "a calculated one from the Open Quantum Materials Database"}, "ground_state": {"method": "r²SCAN", "program": "dft", "energy_above_hull_meV_per_atom": 75, "magnetic_order": "antiferromagnetic"}, "notes_on_the_results": {"notes": ["Every transition is moved up by 0.60 eV, which makes the least direct gap 1.57 eV, as in HSE06. The band gap in HSE06 is 1.32 eV, and without phonons nothing is absorbed between the two.", "The transition across r²SCAN's least direct gap, at a point near k = (0, 0.76, 0.43), is weak: its Kane energy 2|p|²/m is 0.10 eV, as a mean over polarisations (0.00 along a, 0.22 along b and 0.08 along c). The first transition at that point whose mean Kane energy is 1 eV or more lies 1.53 eV higher.", "Some polarisation reaches 1 per μm at 1.58 eV, and at 1.74 eV all of them do, a spread of 0.16 eV. By axis, it is first reached at 1.74 eV along a, 1.58 eV along b and 1.70 eV along c.", "Up to 9 eV, the mean ε₂, smoothed by 0.1 eV, has a peak of 17 at 3.5 eV.", "Light of 589 nm lies above the direct gap, so the index there is the real part of a complex one, which we haven't tested and which can change fast with the wavelength. The mean index doesn't rise from 656 nm to 486, where it is 4.51 and 4.07, so it has no Abbe number.", "Sunlight (AM1.5G) offers 35.5 mA/cm² above the band gap of 1.32 eV, of which a film 500 nm thick on a mirror, with no reflection at its front, absorbs 24.8 by direct transitions. With only the radiative loss of a perfect absorber with that gap, a film's efficiency would be 23.1%.", "The remaining notes are on the crystal's structure and ground state.", "Without a U, the gap in r²SCAN of a compound with moments on an open d shell can be several times too narrow."]}, "run_times": {"this_property": ["HSE06 single point with band energies (12 atoms, 24 k-points, bands at 11 k-points, spin-polarised): 46 s on 16 vCPUs (AMD EPYC).", "PBEsol+U single point (12 atoms, 10 k-points, spin-polarised): 9 s on 4 vCPUs (AMD EPYC).", "HSE06 single point (12 atoms, 24 k-points, spin-polarised): 38 s on 16 vCPUs (AMD EPYC).", "r²SCAN single point with independent-particle optics (12 atoms, 160 k-points, 40-point k-mesh for the optics, 155 bands, k·p interpolation between the k-points, spin-polarised): 46 s on 16 vCPUs (AMD EPYC).", "r²SCAN single point with independent-particle optics (12 atoms, 160 k-points, 1 k-point for the optics, 28 empty bands, spin-polarised): 45 s on 16 vCPUs (AMD EPYC).", "Together these used 47 vCPU-minutes."]}}